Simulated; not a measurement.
{"formula": "CoNb4S8", "space_group": "P6_3/mmc", "property": "surface energy and work function", "of": {"face": "(1 0 -1 1)", "terminations": ["half a plane of S, with Co at 0.24 Å, 2 S at 0.48 Å, 2 S at 1.35 Å and 4 Nb at 1.58 Å beneath it as cut", "half a plane of S, with 2 S at 0.87 Å and 4 Nb at 1.10 Å beneath it as cut"]}, "method": {"name": "r²SCAN on a slab", "program": "dft", "known_error": "In our r²SCAN tests on four faces of Fe and Ni, work functions were 0.25 to 1.0 eV too low, and Fe's mean surface energy matched measurement; other magnets' are untested."}, "notes": ["The slab was started in the crystal's magnetic order, and no other was tried at the face.", "The surface stress is rough: in our test on one face of a metal, it went from 0.8 to 1.9 N/m with the mesh and the thickness.", "The moments are sizes, for each element's outermost atoms, however deep those lie. Each is within a sphere whose radius is about 0.4 of its atom's shortest bond, so a change in that bond at the face changes the value by that alone.", "The cut leaves half of one plane on each side, and a face that ends in a whole plane can have very different values.", "The cut breaks 12.4 Nb–S (2.47 to 2.51 Å), 9.0 Nb–Nb (3.35 to 3.49 Å), 2.2 Co–S (2.41 Å) and 1.1 Co–Nb (2.99 Å) bonds per nm², for the two new faces together.", "The slab's two sides differ, so its energy and stress are their means, and any pair of numbers is in the order of the terminations.", "The slab is bare and stoichiometric. A learned potential (PET-OMat) chose its cut and starting positions, from which r²SCAN relaxed it, with its middle held. A reconstruction may have been missed, and no other thickness was tried.", "The remaining notes are on the crystal's structure and ground state.", "Without a U, r²SCAN can turn an insulating sulfide or selenide with moments into a metal, as r²SCAN did GaV₄S₈ in our tests, though most such metals had no gap in HSE06 either.", "r²SCAN can give a metal moments that are too large, or that the real one lacks, and can choose the wrong order."], "caution": "Some of these results are doubtful; see the notes after them.", "structure": {"cell": {"a": 6.693, "c": 11.975}, "sites": [["Co", "2a", 0, 0, 0], ["Nb", "2b", 0, 0, 0.25], ["Nb", "6h", 0.4929, 0.9858, 0.25], ["S", "4f", "1/3", "2/3", 0.1166], ["S", "12k", 0.1667, 0.3334, 0.621]], "relaxed_in": "r²SCAN", "starting_structure": "a calculated one from the Materials Project", "slab": {"atoms": 52, "thickness_A": 10.4, "surface_cell": {"a": 6.69, "b": 13.72, "gamma": 75.9}}}, "values": {"mean_surface_energy_J_per_m2": 1.01, "work_function_eV": [5.51, 5.26], "mean_tensile_surface_stress_averaged_over_directions_N_per_m": 1.0, "outer_atoms_move_out_from_slab_middle_A": [{"S": -0.12}, {"S": 0.9}], "moment_within_spheres_of_topmost_atoms_μB": [{"Co": 2.32}, {"Co": 1.92}], "their_moment_within_spheres_in_the_crystal_μB": [{"Co": 2.04}, {"Co": 2.04}]}, "ground_state": {"method": "r²SCAN", "program": "dft", "energy_above_hull_meV_per_atom": 0, "magnetic_order": "antiferromagnetic"}, "notes_on_the_results": {"notes": ["Relaxing forms new Nb–S bonds of 2.48 Å in place of severed ones.", "It moves Co atoms by up to 2.0 Å, so the values are of a face that has rearranged, and may no longer end as it was cut.", "Another cut of this face gives 1.22 J/m², as the mean of its two sides."]}, "run_times": {"this_property": ["The learned potential PET-OMat, first guess at the structure, which DFT may not use (26 atoms): 10 s on 4 vCPUs (AMD EPYC).", "The learned potential PET-OMat, screening and relaxations of candidate slabs, 4 runs: from 77 s (at most 96 atoms, 1 face) to 8.2 min (at most 155 atoms, 9 faces) on 16 vCPUs (AMD EPYC), summing to 12 min.", "r²SCAN relaxation in a fixed cell, 5 runs (spin-polarised, cell with vacuum): from 45 s (26 atoms, 36 k-points, 4 steps) to 12 min (52 atoms, 18 k-points, 13 steps) on 16 vCPUs (AMD EPYC), summing to 28 min.", "r²SCAN single point, 9 runs (spin-polarised): from 41 s (26 atoms, 81 k-points, cell with vacuum) to 8.3 min (52 atoms, 36 k-points, cell with vacuum) on 16 vCPUs (AMD EPYC), summing to 30 min.", "Together these used 19 vCPU-hours.", "These runs were for 5 cuts of its faces together."]}}